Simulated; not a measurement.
{"formula": "Ba6RhSb2", "space_group": "P-62m", "property": "Mössbauer parameters", "of": {"nucleus": "121Sb"}, "method": {"name": "r²SCAN+rVV10", "program": "dft", "known_error": "These runs use the DFT code's usual PAW data, as the ground state did."}, "notes": ["The parameters are for atoms at rest. Velocities are for the γ ray of 37.13 keV. The coupling is eQVzz, for the ground level's tabulated quadrupole moment Q of −543 mb (Stone, IAEA, INDC(NDS)-0833, 2021).", "The hyperfine field rests on the calculated magnetic order, leaves out its orbital and dipolar parts, and isn't given as a value. At Sb in Pd₂MnSb it was 15% too large (Phys. Rev. C 13, OSTI 7362589).", "Spin–orbit coupling is left out, which can move the gradients at and beside Sb. In our tests it moved some heavy elements' by next to nothing, and Bi's in Bi₂Se₃ by over half.", "The gradients are those of the magnetic state, whose order, uneven filling of the orbitals or slight distortion can give a site a gradient or an asymmetry that the structure's symmetry forbids."], "caution": "The crystal's structure or ground state is in some doubt; see the notes after the results.", "values": {"sites": {"Sb": {"isomer_shift_mm_per_s": 1.2, "quadrupole_coupling_mm_per_s": 1.05, "Vzz_1e21_V_per_m2": -2.39, "asymmetry": 0, "Vzz_axis": "along c", "contact_hyperfine_field_T": null}}}, "structure": {"cell": {"a": 9.025, "c": 4.896}, "sites": [["Ba", "3f", 0.4176, 0, 0], ["Ba", "3g", 0.7647, 0, 0.5], ["Rh", "1a", 0, 0, 0], ["Sb", "2d", "1/3", "2/3", 0.5]], "relaxed_in": "r²SCAN+rVV10", "starting_structure": "a calculated one from the Alexandria database"}, "ground_state": {"method": "r²SCAN+rVV10", "program": "dft", "energy_above_hull_meV_per_atom": 77, "magnetic_order": "antiferromagnetic"}, "notes_on_the_results": {"notes": ["At Sb the calculation gives a contact hyperfine field of zero.", "The isomer shift is against InSb, from the density at the nucleus by a straight line that is fitted to the measured shifts of 16 sites. How well it ranks similar crystals hasn't been tested.", "The remaining notes are on the crystal's structure and ground state.", "Only some starts reach its moments, and DFT often gives such a metal moments that the real one lacks, so this one's may not be real."]}, "run_times": {"this_property": ["r²SCAN+rVV10 single point with electric field gradients (18 atoms, 7×7×7 k-mesh, spin-polarised): 2.0 min on 16 vCPUs (Intel Xeon).", "r²SCAN+rVV10 single point with electric field gradients on a coarser k-mesh as a check (18 atoms, 180 k-points, spin-polarised): 5.8 min on 4 vCPUs (Intel Xeon).", "Together these used 55 vCPU-minutes."]}}